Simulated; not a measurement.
{"material": "amorphous SiO₂/largely crystalline HfO₂ with an oxide layer of 50% Be and 50% V, at 10.9×10¹⁴ cations/cm²", "family": "thinner and thicker dipole layers between amorphous silica and largely crystalline hafnia", "design": {"dopant": "V", "codopant": "Be", "share": 50, "cations": 12}, "added_cations_1e14_per_cm2": {"Be": 5.44, "V": 5.44}, "method": "Learned potentials made this structure. NEP89 quenched the two films, and PET-MAD relaxed them, and then, with every mass set to 25 u, melted the middle of the stack at 5000 K, held it at 3200 K for 4.5 ps, cooled it to 1400 K in 9 ps and then to 100 K, and relaxed it. r²SCAN at 500 eV (PAW, Γ point, dipole correction) then relaxed it for up to 12 steps, towards 0.12 eV/Å. Atoms tagged 0 stayed where the potentials put them, and those tagged 2 moved as one body. The undoped stacks' and crystalline oxides' values were calculated beforehand in the DFT code, with the same PAW files. A threshold shift is the vacuum step of a blank, which is the same stack with a layer of HfO₂, less this stack's. The blank's layer has as many cations as this one. What HSE06 adds to the blank is taken from a blank with eight. No cell was tested for whether bonds still join the silica to the hafnia.", "check_against_measurements": "At this dose the method failed its check. With La, Al and Y, mean shifts from the blank were 0.37 V off, where predicting no shift gives 0.29, though the three came out in the measured order. From the stack with no layer, which wasn't the check's zero, they were 0.20 V off. The measured values were interpolated or scaled from other doses, and the other elements and quantities are unchecked at this one. No measured shift was compared for Be. No measured shift was compared for V.", "limits": "There is no silicon channel, gate metal or fixed charge, and the layer was put at the interface by hand. The potentials have no explicit long-range electrostatics. PET-MAD's energies favour large dipoles more than r²SCAN's do, so it probably exaggerates differences between layers. The slab's free faces can set its gap. The melt's height is fixed by an assumed volume for each oxide, which the added thickness mostly repeats.", "note": "This is one small glass. Its step scatters from glass to glass by 0.6 to 1.2 V, depending on the layer, so only the mean of many is a prediction. A state's shares are as the DFT code divides it among the atoms, and another division would give other shares.", "zero_of_the_shifts": "The blank only adds HfO₂ to HfO₂, which should shift nothing, yet its vacuum step lies 0.41 ± 0.05 V from that of the stack with no layer, for an unknown cause. So the zero of these shifts is unsure by about that much, and those from the blank were mostly more negative than the measured ones. This layer's mean shift is negative from the blank and positive from the stack with no layer, so the calculation doesn't show which way it moves a threshold.", "threshold_shift_of_all_cells_V": {"mean": -0.042, "standard_error": 0.078, "cells": 124, "mean_from_the_stack_with_no_layer": 0.357}, "r2SCAN": {"vacuum_step_hafnia_less_silica_eV": -2.72, "slab_gap_eV": 1.956, "highest_filled_state_shares": {"O": 0.94, "Si": 0.03, "Hf": 0.0, "V": 0.01, "Be": 0.02}, "lowest_empty_state_shares": {"O": 0.26, "Si": 0.0, "Hf": 0.02, "V": 0.71, "Be": 0.0}, "threshold_shift_V": 1.623, "largest_force_left_eV_per_angstrom": 0.087, "dopants": {"Be": {"effective_coordination_number": 3.35, "oxygen_bond_angstrom": 1.591, "share_of_its_oxygens_on_Si": 0.26, "share_of_its_oxygens_on_Hf": 0.47}, "V": {"effective_coordination_number": 3.75, "oxygen_bond_angstrom": 1.716, "share_of_its_oxygens_on_Si": 0.05, "share_of_its_oxygens_on_Hf": 0.68}}, "Si_O_Si_bridges": 43, "oxygens_on_one_Si": 10, "O_O_bonds": 0}, "structure_from_the_learned_potentials": {"cell_angstrom": [10.5, 10.5, 31.0], "elements": "O O Si O Si Si Si O O O O Si O O O O O O O Si O Si O Si O Si Si O O Si O Si O O O O O Si O O Si O Si Si O O Si O O O O Si Si O O O Si O Si O O O O O O O O Si O Si Si O O O O O Hf O O Hf Hf Hf O O Hf O O O O O Hf O O Hf Hf Hf Hf O O O O O Hf O Hf O O O Hf O O O O O O O Hf Hf Hf Hf Hf O Hf Hf O O O O O O Hf O O Hf O O O Hf O O Hf O O O O V O O O V O O O O O O O V Be O O O Be O Be V V Be O O O Be V O O O Be", "tags": "101011100100100101101010100100100100001110111010000001001110011101100010112121111111211222211212121111211221211222221111112121111111211112211111111111111111111111111111111111111", "positions_angstrom": [[3.52, 1.266, 10.295], [4.858, 1.587, 7.962], [4.94, 6.79, 9.837], [4.294, 5.002, 7.04], [0.76, 3.684, 11.85], [3.146, 1.859, 11.746], [2.112, 8.008, 14.409], [9.667, 4.363, 6.445], [8.791, 8.791, 8.588], [1.497, 2.207, 11.902], [9.619, 6.216, 8.108], [8.195, 3.984, 7.066], [4.181, 5.622, 10.603], [8.882, 0.385, 5.494], [7.023, 5.058, 6.709], [10.016, 3.534, 10.848], [2.601, 3.229, 6.229], [5.99, 2.105, 16.057], [10.269, 10.398, 12.108], [2.325, 1.642, 6.33], [0.7, 1.109, 17.48], [7.65, 1.052, 6.339], [5.212, 9.175, 15.776], [9.894, 7.629, 8.844], [6.015, 8.773, 13.313], [5.708, 5.776, 7.297], [1.197, 8.036, 6.569], [3.47, 4.488, 17.652], [0.794, 8.129, 8.166], [0.125, 5.529, 7.014], [5.642, 7.897, 10.787], [8.999, 10.402, 8.594], [2.305, 1.253, 7.933], [1.741, 6.143, 16.66], [0.942, 1.291, 5.587], [7.701, 0.554, 7.891], [5.988, 5.991, 8.885], [3.509, 1.893, 8.839], [7.572, 9.663, 11.372], [7.784, 7.289, 12.219], [3.439, 4.825, 11.769], [0.524, 9.231, 5.716], [6.698, 8.422, 11.905], [5.041, 8.262, 14.492], [0.472, 4.042, 13.434], [8.339, 3.732, 8.662], [0.221, 5.582, 13.958], [3.242, 3.494, 8.849], [4.696, 9.592, 7.405], [5.389, 7.23, 6.636], [7.774, 2.646, 6.286], [4.857, 0.524, 6.704], [4.173, 8.086, 7.313], [8.386, 5.483, 10.575], [3.883, 7.493, 8.807], [3.593, 0.827, 5.721], [8.508, 3.913, 10.267], [6.025, 6.698, 17.843], [9.037, 6.629, 11.477], [1.544, 5.079, 7.674], [6.196, 0.616, 5.806], [7.425, 3.126, 11.132], [1.86, 4.745, 11.337], [9.954, 7.5, 10.456], [0.556, 6.672, 5.948], [9.085, 0.642, 10.028], [9.968, 6.196, 12.69], [10.387, 0.167, 6.073], [2.803, 8.039, 6.452], [2.924, 4.26, 7.444], [8.805, 0.204, 11.575], [10.269, 0.291, 7.684], [5.103, 2.677, 22.185], [8.506, 0.598, 22.626], [6.123, 4.411, 23.683], [0.182, 4.727, 18.482], [1.848, 6.158, 24.66], [5.075, 6.169, 22.239], [7.552, 3.074, 14.01], [10.068, 2.865, 17.917], [4.656, 7.145, 19.398], [1.24, 0.38, 13.353], [5.805, 0.152, 17.774], [8.518, 7.888, 22.631], [9.533, 0.909, 24.438], [10.113, 2.521, 19.989], [7.768, 7.322, 15.771], [6.121, 0.911, 23.69], [8.319, 2.659, 24.784], [3.178, 7.909, 24.621], [7.011, 6.164, 23.065], [6.208, 7.994, 20.254], [8.505, 6.184, 17.987], [1.848, 9.655, 24.663], [4.151, 7.958, 22.791], [7.012, 2.66, 23.065], [1.496, 2.624, 20.996], [8.317, 6.153, 24.78], [2.161, 6.4, 19.12], [3.103, 4.124, 20.975], [0.749, 8.207, 21.584], [1.938, 2.888, 19.094], [9.535, 4.41, 24.425], [0.518, 0.667, 21.271], [6.678, 4.745, 18.481], [3.174, 0.907, 24.611], [0.096, 2.651, 23.721], [9.724, 6.646, 20.514], [7.011, 9.661, 23.068], [8.516, 4.615, 22.65], [2.561, 6.173, 22.743], [8.317, 9.655, 24.79], [0.096, 6.157, 23.724], [0.095, 9.655, 23.733], [6.121, 7.911, 23.692], [0.808, 4.404, 25.497], [4.096, 4.415, 22.751], [4.108, 0.934, 22.76], [7.985, 7.527, 19.51], [9.082, 4.382, 20.601], [3.925, 3.357, 19.234], [8.897, 2.65, 16.177], [9.533, 7.909, 24.433], [1.354, 6.348, 21.007], [3.176, 4.411, 24.609], [3.892, 8.48, 18.066], [3.119, 1.016, 20.878], [2.722, 9.682, 22.839], [0.535, 4.485, 21.342], [10.27, 7.907, 16.954], [1.807, 8.044, 17.679], [5.158, 9.708, 22.195], [0.808, 0.909, 25.507], [9.096, 0.841, 20.647], [2.148, 1.14, 15.226], [3.32, 7.971, 20.867], [1.37, 9.395, 19.016], [1.847, 2.656, 24.658], [0.807, 7.904, 25.505], [7.934, 2.575, 21.246], [1.954, 9.747, 20.827], [1.141, 8.993, 13.633], [7.807, 8.928, 17.933], [2.577, 2.605, 22.844], [3.722, 5.606, 13.101], [2.056, 1.79, 16.733], [5.341, 6.686, 15.011], [8.2, 1.201, 12.762], [3.593, 8.165, 13.801], [6.364, 3.517, 15.278], [8.458, 0.914, 18.579], [4.964, 5.118, 19.579], [4.979, 4.042, 14.58], [2.232, 8.628, 15.9], [7.424, 5.608, 20.327], [1.508, 6.506, 14.24], [5.734, 2.864, 18.496], [9.154, 6.738, 16.478], [4.843, 9.383, 17.196], [9.823, 5.539, 15.325], [1.254, 3.414, 16.598], [3.648, 1.717, 17.528], [7.565, 2.559, 12.482], [6.782, 4.816, 16.363], [5.27, 1.703, 17.45], [8.656, 1.615, 14.852], [1.793, 4.905, 17.696], [4.613, 5.531, 14.25], [8.367, 3.705, 18.742], [3.932, 3.254, 11.928], [8.059, 0.22, 15.769], [6.388, 6.544, 16.247], [7.532, 10.47, 17.471], [8.865, 9.224, 20.474], [10.197, 1.281, 14.46], [3.165, 0.646, 12.771], [9.682, 8.108, 21.395]]}, "structure_after_r2SCAN": {"cell_angstrom": [10.5, 10.5, 31.0], "elements": "O O Si O Si Si Si O O O O Si O O O O O O O Si O Si O Si O Si Si O O Si O Si O O O O O Si O O Si O Si Si O O Si O O O O Si Si O O O Si O Si O O O O O O O O Si O Si Si O O O O O Hf O O Hf Hf Hf O O Hf O O O O O Hf O O Hf Hf Hf Hf O O O O O Hf O Hf O O O Hf O O O O O O O Hf Hf Hf Hf Hf O Hf Hf O O O O O O Hf O O Hf O O O Hf O O Hf O O O O V O O O V O O O O O O O V Be O O O Be O Be V V Be O O O Be V O O O Be", "tags": "101011100100100101101010100100100100001110111010000001001110011101100010112121111111211222211212121111211221211222221111112121111111211112211111111111111111111111111111111111111", "positions_angstrom": [[3.495, 1.197, 10.268], [4.858, 1.587, 7.962], [4.898, 6.726, 9.839], [4.294, 5.002, 7.04], [0.734, 3.546, 11.821], [3.091, 1.722, 11.732], [2.08, 7.772, 14.49], [9.667, 4.363, 6.445], [8.791, 8.791, 8.588], [1.444, 2.059, 11.876], [9.619, 6.216, 8.108], [8.195, 3.984, 7.066], [4.118, 5.525, 10.542], [8.882, 0.385, 5.494], [7.023, 5.058, 6.709], [10.008, 3.435, 10.805], [2.601, 3.229, 6.229], [5.816, 1.727, 16.071], [10.193, 10.163, 12.128], [2.325, 1.642, 6.33], [0.601, 0.609, 17.496], [7.65, 1.052, 6.339], [5.173, 8.828, 15.908], [9.894, 7.629, 8.844], [5.998, 8.49, 13.43], [5.708, 5.776, 7.297], [1.197, 8.036, 6.569], [3.286, 4.069, 17.688], [0.794, 8.129, 8.166], [0.125, 5.529, 7.014], [5.597, 7.747, 10.883], [8.999, 10.402, 8.594], [2.305, 1.253, 7.933], [1.473, 5.709, 16.729], [0.942, 1.291, 5.587], [7.701, 0.554, 7.891], [5.988, 5.991, 8.885], [3.509, 1.893, 8.839], [7.44, 9.597, 11.447], [7.855, 7.248, 12.241], [3.436, 4.7, 11.731], [0.524, 9.231, 5.716], [6.664, 8.283, 11.978], [5.013, 7.961, 14.589], [0.401, 3.868, 13.402], [8.339, 3.732, 8.662], [0.189, 5.404, 13.934], [3.242, 3.494, 8.849], [4.696, 9.592, 7.405], [5.389, 7.23, 6.636], [7.774, 2.646, 6.286], [4.857, 0.524, 6.704], [4.173, 8.086, 7.313], [8.414, 5.432, 10.592], [3.883, 7.493, 8.807], [3.593, 0.827, 5.721], [8.499, 3.862, 10.272], [6.038, 6.32, 17.992], [9.082, 6.578, 11.473], [1.544, 5.079, 7.674], [6.196, 0.616, 5.806], [7.438, 3.093, 11.19], [1.842, 4.619, 11.361], [9.968, 7.48, 10.456], [0.556, 6.672, 5.948], [9.042, 0.557, 10.072], [10.029, 6.11, 12.667], [10.387, 0.167, 6.073], [2.803, 8.039, 6.452], [2.924, 4.26, 7.444], [8.744, 0.062, 11.592], [10.269, 0.291, 7.684], [5.013, 2.088, 22.292], [8.397, 0.033, 22.719], [6.025, 3.827, 23.772], [0.07, 4.183, 18.629], [1.75, 5.573, 24.748], [4.981, 5.58, 22.327], [7.377, 2.819, 14.087], [9.955, 2.33, 17.994], [4.586, 6.693, 19.487], [1.18, 0.157, 13.338], [5.742, -0.248, 17.871], [8.425, 7.306, 22.716], [9.435, 0.324, 24.526], [10.026, 1.981, 20.08], [7.654, 6.957, 15.874], [6.023, 0.326, 23.779], [8.221, 2.074, 24.873], [3.08, 7.325, 24.71], [6.913, 5.579, 23.153], [6.136, 7.482, 20.401], [8.487, 5.706, 18.004], [1.75, 9.07, 24.752], [4.052, 7.368, 22.892], [6.913, 2.076, 23.154], [1.424, 2.062, 21.066], [8.219, 5.569, 24.869], [2.013, 5.908, 19.188], [3.064, 3.531, 21.039], [0.627, 7.646, 21.707], [1.857, 2.328, 19.168], [9.437, 3.825, 24.514], [0.406, 0.126, 21.39], [6.611, 4.271, 18.534], [3.076, 0.323, 24.7], [-0.002, 2.067, 23.81], [9.625, 6.101, 20.588], [6.913, 9.077, 23.157], [8.418, 4.045, 22.731], [2.464, 5.592, 22.832], [8.218, 9.071, 24.879], [-0.002, 5.572, 23.813], [-0.003, 9.07, 23.822], [6.022, 7.326, 23.78], [0.71, 3.82, 25.586], [4.0, 3.826, 22.845], [4.01, 0.352, 22.857], [7.876, 7.029, 19.553], [9.002, 3.852, 20.67], [3.815, 2.908, 19.23], [8.787, 2.323, 16.234], [9.435, 7.325, 24.522], [1.246, 5.814, 21.09], [3.078, 3.826, 24.698], [3.813, 8.032, 18.175], [3.004, 0.416, 21.005], [2.623, 9.091, 22.945], [0.462, 3.938, 21.426], [10.154, 7.581, 17.041], [1.693, 7.591, 17.764], [5.05, 9.125, 22.305], [0.71, 0.325, 25.595], [8.999, 0.308, 20.734], [2.082, 0.783, 15.25], [3.207, 7.407, 20.967], [1.239, 8.882, 19.14], [1.749, 2.072, 24.746], [0.709, 7.319, 25.594], [7.836, 2.01, 21.331], [1.827, 9.19, 20.953], [1.115, 8.799, 13.752], [7.724, 8.506, 18.005], [2.485, 2.05, 22.935], [3.795, 5.468, 13.056], [1.96, 1.344, 16.789], [5.254, 6.374, 15.115], [8.201, 1.097, 12.777], [3.56, 7.962, 13.903], [6.142, 3.167, 15.315], [8.412, 0.458, 18.618], [4.847, 4.67, 19.575], [4.745, 3.748, 14.669], [2.162, 8.254, 16.029], [7.34, 5.087, 20.376], [1.507, 6.262, 14.291], [5.638, 2.417, 18.533], [9.075, 6.389, 16.52], [4.75, 8.975, 17.318], [9.737, 5.319, 15.259], [1.12, 2.947, 16.694], [3.567, 1.269, 17.568], [7.529, 2.447, 12.515], [6.601, 4.432, 16.437], [5.183, 1.268, 17.477], [8.558, 1.311, 14.883], [1.612, 4.471, 17.768], [4.536, 5.257, 14.287], [8.263, 3.194, 18.827], [3.885, 3.118, 11.923], [7.967, -0.108, 15.807], [6.299, 6.169, 16.352], [7.46, 10.041, 17.506], [8.766, 8.683, 20.566], [10.11, 0.976, 14.514], [3.097, 0.492, 12.746], [9.563, 7.54, 21.48]]}, "run_times": ["melt and quench of 2 cells with the learned potential PET-MAD, 64 runs (177 atoms): 2,160 to 5,797 s each on 4 vCPUs (AMD EPYC, Intel Xeon).", "r²SCAN relaxation, 128 runs (177 atoms): 133 to 955 s each on 16 vCPUs (AMD EPYC, Intel Xeon).", "HSE06 single point, 4 runs (177 atoms): 702 to 1,275 s each on 16 vCPUs (AMD EPYC, Intel Xeon)."]}